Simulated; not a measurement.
{"formula": "CuSbSe", "space_group": "P2_13", "property": "Bader charges", "method": {"name": "r²SCAN, with Bader's analysis of the density", "program": "our DFT code", "known_error": "In our tests on over 100 crystals, our DFT code's and VASP's mean charges of an element differed by 0.01 e in the median, and by about 0.3 e at most, in perchlorates, where our DFT code's match a calculation with all the electrons."}, "notes": ["A Bader charge is not an oxidation state: in a salt it's usually smaller, and in an alloy it also counts how the atoms share the space.", "Our own script averages the atoms' charges, and gives any maximum of the density on a bond between two like atoms of a non-metal or metalloid to those atoms.", "Electrons between the atoms, as in an electride, count as an atom's unless the density has a maximum there.", "The values leave out spin–orbit coupling."], "caution": "The crystal's structure or ground state is in some doubt; see the notes after the results.", "structure": {"cell": {"a": 6.304}, "sites": [["Cu", "4a", 0.2599, 0.2599, 0.2599], ["Sb", "4a", 0.6267, 0.6267, 0.6267], ["Se", "4a", 0.8686, 0.8686, 0.8686]], "relaxed_in": "r²SCAN", "starting_structure": "a calculated one from the Alexandria database"}, "values": {"mean_charges_e": {"Cu": 0.21, "Sb": 0.43, "Se": -0.64}, "mean_basin_volumes_Å3": {"Cu": 13.5, "Sb": 24.7, "Se": 24.4}}, "ground_state": {"method": "r²SCAN", "program": "our DFT code", "energy_above_hull_meV_per_atom": 85, "magnetic_order": "none"}, "notes_on_the_results": {"notes": ["The remaining notes are on the crystal's structure and ground state.", "Another structure of this formula, one built by analogy with a form of CuAsSe, in space group Pnma, lies 85 meV per atom below the crystal."]}, "run_times": {"this_property": ["Our DFT code, r²SCAN single point with Bader charges (12 atoms, 432 k-points): 74 s on 4 vCPUs (Intel Xeon)."]}}